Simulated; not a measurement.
{"formula": "Li4PdIrO6", "space_group": "C2", "property": "Mössbauer parameters", "of": {"nucleus": "193Ir"}, "method": {"name": "r²SCAN", "program": "dft", "known_error": "These runs use the DFT code's usual PAW data, as the ground state did."}, "notes": ["The hyperfine field rests on the calculated magnetic order, leaves out its orbital and dipolar parts, which can be as large, and isn't given as a value. It has hardly been tested at this nucleus, and may be several times off.", "Spin–orbit coupling is left out, which can move the gradients at and beside Ir. In our tests it moved some heavy elements' by next to nothing, and Bi's in Bi₂Se₃ by over half.", "The gradients are those of the magnetic state, whose order, uneven filling of the orbitals or slight distortion can give a site a gradient or an asymmetry that the structure's symmetry forbids.", "The gradient at Ir depends on how its open d shell is filled, which spin–orbit coupling, left out here, can change. In our tests on four salts of Fe with nearly degenerate d orbitals, the splittings were mostly 1.6 to 3 times too large.", "The remaining notes are on the crystal's structure and ground state.", "The magnetic orders were compared without spin–orbit coupling, which is strong on Ir, and can change which is lowest.", "r²SCAN can choose the wrong magnetic order, or give one to a crystal that really has none."], "caution": "The crystal's structure or ground state is in some doubt; see the notes after the results.", "values": {"sites": {"Ir": {"isomer_shift_mm_per_s": -0.74, "quadrupole_splitting_mm_per_s": -4.1, "Vzz_1e21_V_per_m2": -26.5, "asymmetry": 0.07, "Vzz_axis": "towards a neighbouring O", "contact_hyperfine_field_T": null}}}, "structure": {"cell": {"a": 5.136, "b": 8.979, "c": 5.055, "beta": 109.64}, "sites": [["Li", "2a", 0, 0, 0], ["Li", "2a", 0, 0.3268, 0], ["Li", "2a", 0, 0.6493, 0], ["Li", "2b", 0, 0.156, 0.5], ["Pd", "2b", 0, 0.4915, 0.5], ["Ir", "2b", 0, 0.8239, 0.5], ["O", "4c", 0.2293, 0.6587, 0.7347], ["O", "4c", 0.2456, 0.8318, 0.269], ["O", "4c", 0.2492, 0.9856, 0.7352]], "relaxed_in": "r²SCAN", "starting_structure": "a calculated one from the Open Quantum Materials Database"}, "ground_state": {"method": "r²SCAN", "program": "dft", "energy_above_hull_meV_per_atom": 34, "magnetic_order": "ferromagnetic", "kind_of_order_is_decided_in_this_method": false}, "notes_on_the_results": {"notes": ["The parameters are for atoms at rest. Velocities are for the γ ray of 73 keV. The splitting has the sign of eQVzz, for the ground level's tabulated quadrupole moment Q of +751 mb (Stone, IAEA, INDC(NDS)-0833, 2021).", "At Ir the calculation gives a contact hyperfine field of −34.6 T, counted as positive along the crystal's net spin moment.", "By Löwdin's projections in the DFT code, Ir's d orbitals hold 7.01 electrons, and dxy + dx²−y² − (dxz + dyz)/2 − dz² is −0.52, with z along the axis of Vzz. These counts move charge from anions to cations, so they compare only between sites with like neighbours, and to about 0.03 electron. A positive imbalance makes Vzz more positive, but uneven p orbitals, which aren't counted, often outweigh it.", "The isomer shift is against Ir metal, from the density at the nucleus by a straight line that is fitted to the measured shifts of 7 sites. So few sites make the known error itself unsure, and five of them are complex ions, which we calculated in salts of our own choice.", "The remaining notes are on the crystal's structure and ground state.", "The magnetic order is undecided, since the lowest states are too close to rank with confidence.", "The gap depends on the order: in r²SCAN and on the same k-points, another state, with opposed spins and no net moment, has a gap that is 0.09 eV wider.", "A distortion to a lower symmetry strains the crystal by up to 1.0% and shifts atoms by up to 0.07 Å, which is averaged out in the structure that is given.", "Without a U, the gap in r²SCAN of a compound with moments on an open d shell can be several times too narrow.", "We don't give the band gap with spin–orbit coupling, which is in doubt."]}, "run_times": {"this_property": ["r²SCAN single point with electric field gradients (48 atoms, 128 k-points, spin-polarised): 2.2 min on 16 vCPUs (AMD EPYC).", "r²SCAN single point (48 atoms, 128 k-points, spin-polarised): 9.3 min on 16 vCPUs (Intel Xeon).", "Together these used 3.1 vCPU-hours."]}}